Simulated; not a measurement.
{"material": "amorphous SiO₂/largely crystalline HfO₂ with an oxide layer of 75% La and 25% Li", "family": "dipole layers between amorphous silica and largely crystalline hafnia", "design": {"dopant": "La", "codopant": "Li", "share": 25}, "added_cations_1e14_per_cm2": {"La": 5.44, "Li": 1.81}, "method": "Learned potentials made this structure. NEP89 quenched the two films, and PET-MAD relaxed them, and then, with every mass set to 25 u, melted the middle of the stack at 5000 K, held it at 3200 K for 4.5 ps, cooled it to 1400 K in 9 ps and then to 100 K, and relaxed it. r²SCAN at 500 eV (PAW, Γ point, dipole correction) then relaxed it for up to 12 steps, towards 0.12 eV/Å. Atoms tagged 0 stayed where the potentials put them, and those tagged 2 moved as one body. The undoped stacks' and crystalline oxides' values were calculated beforehand in the DFT code, with the same PAW files. A threshold shift is the vacuum step of a blank, which is the same stack with a layer of HfO₂, less this stack's.", "check_against_measurements": "This method missed its check: for six elements, differences between mean shifts were 0.32 V off, where 0.25 was allowed and predicting no change gives 0.44. That supports a large change's direction, and not its size. The other quantities are unchecked. No measured shift was compared for Li.", "limits": "There is no silicon channel, gate metal or fixed charge, and the layer was put at the interface by hand. The potentials have no explicit long-range electrostatics. PET-MAD's energies favour large dipoles more than r²SCAN's do, so it probably exaggerates differences between layers. The slab's free faces can set its gap. The melt's height is fixed by an assumed volume for each oxide, which the added thickness mostly repeats.", "note": "This is one small glass. Its step scatters from glass to glass by 0.6 to 1.2 V, depending on the layer, so only the mean of many is a prediction. A state's shares are as the DFT code divides it among the atoms, and another division would give other shares.", "zero_of_the_shifts": "The blank only adds HfO₂ to HfO₂, which should shift nothing, yet its vacuum step lies 0.26 ± 0.05 V from that of the stack with no layer, for an unknown cause. So the zero of these shifts is unsure by about that much, and those from the blank were mostly more negative than the measured ones.", "threshold_shift_of_all_cells_V": {"mean": -0.738, "standard_error": 0.068, "cells": 127, "mean_from_the_stack_with_no_layer": -0.471}, "r2SCAN": {"vacuum_step_hafnia_less_silica_eV": -1.565, "slab_gap_eV": 4.307, "highest_filled_state_shares": {"Si": 0.02, "O": 0.94, "Hf": 0.01, "La": 0.02, "Li": 0.01}, "lowest_empty_state_shares": {"Si": 0.0, "O": 0.39, "Hf": 0.58, "La": 0.03, "Li": 0.0}, "threshold_shift_V": 0.714, "largest_force_left_eV_per_angstrom": 0.068, "dopants": {"La": {"effective_coordination_number": 5.54, "oxygen_bond_angstrom": 2.436, "share_of_its_oxygens_on_Si": 0.55, "share_of_its_oxygens_on_Hf": 0.5}, "Li": {"effective_coordination_number": 2.95, "oxygen_bond_angstrom": 1.929, "share_of_its_oxygens_on_Si": 0.5, "share_of_its_oxygens_on_Hf": 0.67}}, "Si_O_Si_bridges": 41, "oxygens_on_one_Si": 14, "O_O_bonds": 0}, "structure_from_the_learned_potentials": {"cell_angstrom": [10.5, 10.5, 29.0], "elements": "Si O Si O O O O O O Si O O O O Si Si O Si O Si O O O O Si O Si Si O O Si O O Si Si Si O O O Si O Si O O O Si Si Si Si O O O O O O O O O O O Si Si O O Si O O Si O O O O O O O Hf Hf O O Hf O O O Hf O O Hf O Hf O O Hf O Hf O O Hf Hf O O Hf O O Hf O O O O Hf Hf Hf O O O O O Hf O Hf O O O O O O O O Hf Hf O O O Hf Hf Hf O O O O O O Hf Hf O O O La Li O O O La O Li La O O La La O O La", "tags": "000101000011010100011110011110011111011001010010000110010001110111100011112121111121212121212111112212112121222211122122222112111221221212221222111111111111111111", "positions_angstrom": [[9.522, 5.212, 6.501], [1.116, 10.161, 7.711], [8.882, 2.516, 6.494], [0.586, 1.319, 9.703], [2.77, 6.05, 5.668], [7.595, 3.147, 12.849], [8.828, 3.955, 5.717], [6.67, 3.954, 9.067], [2.35, 8.626, 5.786], [1.227, 9.735, 6.122], [8.55, 6.142, 12.322], [5.463, 4.572, 12.682], [7.623, 1.512, 6.227], [4.238, 8.309, 10.085], [9.323, 7.994, 6.441], [3.394, 4.505, 9.231], [2.025, 3.406, 5.406], [4.542, 7.228, 8.951], [2.175, 1.933, 7.457], [4.402, 9.9, 10.288], [8.609, 0.44, 10.724], [2.084, 4.495, 10.161], [2.3, 3.205, 12.552], [5.944, 7.46, 8.133], [6.15, 8.318, 6.753], [4.327, 9.961, 11.958], [9.545, 5.528, 11.245], [9.755, 8.06, 9.56], [3.172, 0.282, 9.576], [8.635, 5.38, 7.868], [1.447, 2.0, 5.999], [6.042, 10.092, 10.026], [5.976, 2.297, 11.006], [7.882, 9.444, 14.274], [0.461, 9.493, 14.586], [1.804, 4.546, 11.769], [1.71, 0.561, 5.279], [4.184, 3.125, 9.446], [7.77, 0.361, 15.087], [3.375, 7.465, 6.237], [9.518, 6.581, 5.658], [6.007, 3.047, 12.464], [7.717, 8.217, 6.333], [4.388, 5.751, 9.557], [3.365, 7.484, 7.862], [2.111, 4.739, 6.382], [10.264, 0.337, 10.773], [8.258, 4.146, 8.844], [6.875, 0.624, 7.393], [3.033, 4.495, 7.678], [9.944, 7.774, 7.947], [9.456, 9.401, 13.852], [0.368, 8.54, 15.904], [5.924, 9.937, 6.845], [8.842, 2.826, 8.092], [8.193, 8.456, 9.887], [4.935, 7.755, 5.781], [0.576, 4.932, 6.881], [10.242, 9.147, 5.752], [0.098, 9.316, 10.221], [7.657, 9.985, 9.78], [5.727, 2.708, 9.464], [5.98, 1.523, 8.385], [10.188, 6.711, 10.323], [5.187, 9.335, 13.268], [8.89, 4.397, 10.282], [0.197, 4.672, 12.017], [1.67, 0.915, 8.609], [10.326, 1.927, 6.122], [8.086, 10.448, 8.238], [2.562, 5.768, 12.476], [0.233, 0.864, 12.214], [5.069, 2.212, 13.496], [7.939, 9.065, 19.284], [1.405, 4.66, 23.717], [1.849, 7.273, 16.74], [8.41, 6.105, 22.187], [6.253, 7.007, 17.765], [1.441, 1.128, 20.13], [8.553, 3.943, 16.832], [3.268, 6.053, 17.926], [4.586, 3.47, 18.917], [6.653, 2.269, 21.711], [10.309, 2.16, 19.49], [1.398, 2.216, 23.654], [10.262, 1.097, 17.816], [3.154, 3.512, 23.293], [1.466, 6.12, 20.11], [6.655, 3.519, 23.297], [2.15, 6.246, 15.168], [4.908, 9.91, 23.714], [5.201, 5.235, 17.972], [10.152, 7.512, 21.696], [3.204, 7.155, 19.646], [8.383, 1.51, 19.901], [6.959, 4.121, 18.255], [10.115, 5.867, 19.374], [4.012, 9.647, 17.986], [6.658, 10.239, 21.9], [8.411, 9.917, 23.711], [6.479, 2.406, 19.447], [3.158, 4.983, 21.901], [2.323, 8.547, 18.541], [6.686, 7.69, 19.627], [10.155, 10.238, 21.89], [3.62, 8.374, 16.407], [3.153, 2.262, 21.706], [3.184, 0.943, 17.745], [4.908, 0.853, 22.191], [10.158, 8.766, 23.279], [1.406, 0.85, 22.179], [10.147, 2.266, 21.7], [6.712, 1.467, 17.778], [2.829, 2.434, 15.357], [9.675, 4.004, 18.81], [8.406, 2.224, 23.663], [4.908, 6.101, 22.19], [5.234, 5.663, 15.897], [3.16, 8.764, 23.284], [6.668, 7.517, 21.705], [3.162, 7.51, 21.701], [3.16, 10.235, 21.893], [4.902, 4.662, 23.721], [0.092, 6.625, 17.682], [4.776, 8.646, 19.546], [1.408, 7.469, 23.649], [4.914, 1.11, 19.994], [1.293, 2.004, 16.582], [5.497, 7.795, 15.911], [8.418, 7.473, 23.662], [6.657, 4.989, 21.908], [1.611, 2.982, 18.362], [8.406, 0.857, 22.185], [1.407, 6.096, 22.183], [3.145, 2.119, 19.451], [4.901, 2.219, 23.667], [8.535, 5.594, 15.927], [4.913, 7.47, 23.66], [8.407, 4.667, 23.718], [10.157, 4.983, 21.897], [5.006, 6.104, 19.976], [6.663, 8.767, 23.29], [10.154, 3.513, 23.289], [1.409, 9.91, 23.704], [7.421, 3.098, 15.493], [1.678, 9.17, 13.615], [8.292, 10.317, 17.577], [2.194, 7.332, 13.443], [5.754, 9.608, 16.957], [5.077, 7.799, 13.835], [6.818, 9.538, 13.028], [9.229, 1.99, 13.878], [4.589, 10.264, 14.442], [9.428, 7.163, 16.2], [7.248, 5.484, 13.941], [7.498, 8.192, 15.247], [10.244, 3.086, 15.877], [3.516, 4.606, 14.242], [2.623, 0.991, 13.246], [8.29, 6.323, 20.026], [0.678, 0.579, 15.07], [5.556, 1.496, 15.678]]}, "structure_after_r2SCAN": {"cell_angstrom": [10.5, 10.5, 29.0], "elements": "Si O Si O O O O O O Si O O O O Si Si O Si O Si O O O O Si O Si Si O O Si O O Si Si Si O O O Si O Si O O O Si Si Si Si O O O O O O O O O O O Si Si O O Si O O Si O O O O O O O Hf Hf O O Hf O O O Hf O O Hf O Hf O O Hf O Hf O O Hf Hf O O Hf O O Hf O O O O Hf Hf Hf O O O O O Hf O Hf O O O O O O O O Hf Hf O O O Hf Hf Hf O O O O O O Hf Hf O O O La Li O O O La O Li La O O La La O O La", "tags": "000101000011010100011110011110011111011001010010000110010001110111100011112121111121212121212111112212112121222211122122222112111221221212221222111111111111111111", "positions_angstrom": [[9.522, 5.212, 6.501], [1.116, 10.161, 7.711], [8.882, 2.516, 6.494], [0.564, 1.331, 9.675], [2.77, 6.05, 5.668], [7.582, 3.189, 12.814], [8.828, 3.955, 5.717], [6.67, 3.954, 9.067], [2.35, 8.626, 5.786], [1.227, 9.735, 6.122], [8.556, 6.182, 12.301], [5.436, 4.579, 12.604], [7.623, 1.512, 6.227], [4.232, 8.315, 10.076], [9.323, 7.994, 6.441], [3.39, 4.506, 9.228], [2.025, 3.406, 5.406], [4.542, 7.228, 8.951], [2.175, 1.933, 7.457], [4.395, 9.905, 10.261], [8.599, 0.446, 10.715], [2.055, 4.483, 10.121], [2.274, 3.204, 12.507], [5.944, 7.46, 8.133], [6.15, 8.318, 6.753], [4.32, 9.971, 11.926], [9.541, 5.547, 11.231], [9.756, 8.067, 9.556], [3.159, 0.287, 9.556], [8.635, 5.38, 7.868], [1.447, 2.0, 5.999], [6.035, 10.086, 10.001], [5.98, 2.278, 10.989], [7.872, 9.471, 14.209], [0.443, 9.516, 14.515], [1.782, 4.544, 11.726], [1.71, 0.561, 5.279], [4.183, 3.13, 9.452], [7.752, 0.39, 15.016], [3.375, 7.465, 6.237], [9.518, 6.581, 5.658], [6.001, 3.059, 12.427], [7.717, 8.217, 6.333], [4.378, 5.753, 9.56], [3.365, 7.484, 7.862], [2.111, 4.739, 6.382], [10.252, 0.349, 10.751], [8.258, 4.146, 8.844], [6.875, 0.624, 7.393], [3.033, 4.495, 7.678], [9.944, 7.774, 7.947], [9.443, 9.429, 13.778], [0.339, 8.566, 15.833], [5.924, 9.937, 6.845], [8.842, 2.826, 8.092], [8.192, 8.454, 9.884], [4.935, 7.755, 5.781], [0.576, 4.932, 6.881], [10.242, 9.147, 5.752], [0.095, 9.327, 10.214], [7.652, 9.982, 9.776], [5.726, 2.711, 9.456], [5.98, 1.523, 8.385], [10.202, 6.718, 10.31], [5.19, 9.337, 13.215], [8.886, 4.409, 10.279], [0.182, 4.679, 12.003], [1.67, 0.915, 8.609], [10.326, 1.927, 6.122], [8.086, 10.448, 8.238], [2.551, 5.769, 12.411], [0.234, 0.883, 12.185], [5.056, 2.236, 13.461], [7.934, 9.034, 19.204], [1.369, 4.645, 23.622], [1.818, 7.29, 16.655], [8.374, 6.09, 22.092], [6.234, 7.002, 17.68], [1.407, 1.125, 20.039], [8.548, 3.965, 16.764], [3.244, 6.058, 17.832], [4.552, 3.452, 18.787], [6.617, 2.255, 21.616], [10.279, 2.164, 19.399], [1.362, 2.202, 23.559], [10.231, 1.111, 17.727], [3.118, 3.498, 23.198], [1.438, 6.098, 20.022], [6.619, 3.504, 23.202], [2.113, 6.267, 15.09], [4.872, 9.896, 23.619], [5.178, 5.233, 17.884], [10.116, 7.497, 21.601], [3.172, 7.136, 19.551], [8.354, 1.503, 19.81], [6.936, 4.118, 18.189], [10.088, 5.885, 19.294], [3.98, 9.656, 17.944], [6.622, 10.224, 21.805], [8.375, 9.902, 23.616], [6.448, 2.409, 19.357], [3.122, 4.968, 21.807], [2.295, 8.551, 18.483], [6.662, 7.68, 19.538], [10.118, 10.224, 21.795], [3.596, 8.395, 16.351], [3.117, 2.247, 21.611], [3.136, 0.949, 17.66], [4.872, 0.839, 22.096], [10.122, 8.751, 23.185], [1.37, 0.836, 22.084], [10.111, 2.251, 21.605], [6.7, 1.463, 17.711], [2.826, 2.446, 15.293], [9.659, 4.019, 18.733], [8.37, 2.209, 23.568], [4.872, 6.087, 22.095], [5.204, 5.664, 15.814], [3.123, 8.75, 23.189], [6.632, 7.503, 21.61], [3.126, 7.496, 21.606], [3.124, 10.22, 21.798], [4.866, 4.648, 23.627], [0.066, 6.622, 17.597], [4.75, 8.616, 19.476], [1.371, 7.454, 23.554], [4.867, 1.096, 19.896], [1.281, 2.015, 16.51], [5.471, 7.825, 15.859], [8.382, 7.459, 23.567], [6.621, 4.975, 21.813], [1.573, 2.998, 18.292], [8.37, 0.843, 22.09], [1.371, 6.082, 22.088], [3.109, 2.124, 19.359], [4.865, 2.205, 23.572], [8.494, 5.614, 15.866], [4.877, 7.455, 23.565], [8.371, 4.653, 23.623], [10.121, 4.969, 21.802], [4.978, 6.076, 19.888], [6.627, 8.752, 23.195], [10.117, 3.499, 23.194], [1.373, 9.896, 23.609], [7.408, 3.108, 15.455], [1.663, 9.182, 13.552], [8.275, 10.312, 17.503], [2.152, 7.34, 13.346], [5.726, 9.619, 16.925], [5.093, 7.798, 13.776], [6.816, 9.55, 12.957], [9.234, 2.031, 13.821], [4.606, 10.252, 14.403], [9.401, 7.181, 16.11], [7.199, 5.524, 13.88], [7.488, 8.234, 15.204], [10.236, 3.111, 15.8], [3.504, 4.617, 14.179], [2.628, 0.992, 13.208], [8.25, 6.31, 19.942], [0.676, 0.594, 15.012], [5.516, 1.527, 15.642]]}, "run_times": ["melt and quench of 2 cells with the learned potential PET-MAD, 64 runs (162 atoms): 2,010 to 5,324 s each on 4 vCPUs (AMD EPYC, Intel Xeon).", "r²SCAN relaxation, 127 runs (162 atoms): 122 to 1,111 s each on 16 vCPUs (AMD EPYC, Intel Xeon).", "HSE06 single point, 4 runs (162 atoms): 418 to 564 s each on 16 vCPUs (AMD EPYC)."]}